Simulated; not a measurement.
{"step": "cyclo[CH2CH2CH2CH2CH2CH]* → cyclo[CH2CH2CH2CH2CHCH]* + H*", "face": "tetragonal MoSi₂(112)", "about": "Part of a network of reactions for the thermal atomic layer deposition of MoSi2 on itself. The slab was cut from the crystal at rev-vdW-DF2's lattice (a = 3.215, c = 7.867 Å), and is 8.3 Å thick, with its lowest 57% of atoms held and Si outermost. In rev-vdW-DF2 it had the lowest surface energy of 19 endings of 9 low-index faces that aren't polar, each in its smallest cell, at chemical potentials midway between those of the film's equilibria with its two neighbouring solids. In rev-vdW-DF2's tests of this slab with Cl, CO and an adatom, a finer k-mesh than the energies' moved an energy of adsorption by up to 0.02 eV (1.8%), a wider cell (where the site was the same) by 0.03 eV (2.3%), and more held layers by 0.09 eV (7.4%), where the percentages are of those energies' mean size. Its outer atoms shift off their symmetric places, in patterns that lie within 0.02 eV a cell of one another. The film is taken to be this form of the crystal, though it may grow in another, or be amorphous.", "method": "Plane-wave PAW DFT in our DFT code. rev-vdW-DF2 made the structures and vibrations, from starts that learned potentials proposed, and r²SCAN+rVV10, optB88-vdW and RPBE are single points on those structures. optB88-vdW is close kin to rev-vdW-DF2, so their agreement shows little, and RPBE has no dispersion, so it binds large fragments too weakly. A star marks what is adsorbed. Each fragment is alone in its cell on a clean face, where a film that grows is crowded and rough. Energies are electronic, with no zero-point energy unless they say so. The slab is Mo24Si60, with its lowest 48 atoms held, in a cell of 1.24 nm² by 27.5 Å, with a dipole correction. Its k-mesh is 2×2 shifted for structures and 3×3 for energies, which are extrapolated from a Gaussian smearing of 0.2 eV. Each energy had a search for lower electronic states. rev-vdW-DF2's also tested for a magnet, and the other methods have spin only where it found one. Wavenumbers are with the slab held still, so by the reduced mass the stretch of a bond to one of its atoms is too low, by up to about half where that atom is much the lighter. Reactants and products are each at their lowest found, and apart, from runs that aren't among those timed here. Atoms count as bonded within 1.22 times the sum of their covalent radii plus 0.1 Å, and hollows of different stacking aren't told apart.", "search": "The learned potential PET-MAD began 18 scans and 40 guesses with the bonds half made, and refined the lowest, which it also tried at 24 other places. Another learned potential climbed from 32 copies of the lowest tops. DFT tried 4 of the lowest paths, and a lower one may exist. Moves between sites and conformers are taken to be faster than the step. One calculator jumped between all these structures, which is the likely cause of any warning on its trajectory's energy.", "known_errors": ["Against 15 barriers of small molecules on Ru, Rh, Ir and NiAl, derived from measurements (three are those of functionals that match molecular beams, one of them RPBE), the mean absolute error was 0.41 eV (46% of the mean size) in rev-vdW-DF2, 0.50 (55%) in r²SCAN+rVV10, 0.35 (39%) in optB88-vdW and 0.16 (18%) in RPBE. On average rev-vdW-DF2 put the 7 from the gas 0.56 eV (77%) too low, the 5 splittings on the surface 0.29 eV (31%) too low and the 3 recombinations 0.28 eV (22%) too high. In rev-vdW-DF2, 29 differences between them of over 0.2 eV (0.87 on average) were 58% off, and 86% had the right sign. So rev-vdW-DF2 missed our pass mark (0.2 eV and 25%, with differences under 50% off and 85% right in sign). RPBE met it. Trends between faces are barely tested. No measured case had a halogen, a precursor or a large ligand, or was on Mo or a silicide.", "A random 162 steps were searched again on PET-MAD alone, about three times as hard and from another seed. In rev-vdW-DF2 its top was over 0.1 eV lower (about 14% of a typical barrier) in 24, and that much higher in 11. Only 10 of the lower ones were converged saddles that lead to the products, and those were at most 0.5 eV lower.", "As a test of the program alone, VASP made r²SCAN+rVV10 single points on the same structures for 1099 steps of smaller fragments without spin. Its barriers differed from our DFT code's by a mean 0.004 eV (0.6% of their mean size), and by at most 0.03."], "outcome": "The top is a saddle that was converged on DFT's forces, with a negative curvature along its mode. DFT relaxations from its two sides gave the structures before and after it. Those could stop at 0.05 eV/Å, so either may be a shelf and no true minimum.", "top_above_the_reactants_eV": {"rev-vdW-DF2": 1.76, "r²SCAN+rVV10": 1.88, "optB88-vdW": 1.8, "RPBE": 1.89, "range": "0.13 eV, 7% of their mean size (0.12 eV without RPBE)"}, "reaction_energy_eV": {"rev-vdW-DF2": 0.3, "r²SCAN+rVV10": 0.21, "optB88-vdW": 0.32, "RPBE": 0.36, "range": "0.15 eV, 50% of their mean size (0.11 eV without RPBE)", "signs": "agree"}, "rates": {"about": "By transition-state theory, at kT/h over the highest in free energy of the top and the two sides, with no tunnelling, diffusion or count of equivalent paths. Where two fragments meet, a constant is per site, and is to be multiplied by both coverages. The adsorbate's atoms vibrate harmonically on a rigid slab, with imaginary modes and those under 50 cm⁻¹ raised to that, which understates the entropy of what is loosely bound.", "°C": [200, 300, 400], "forward": {"rev-vdW-DF2_zero_point_change_to_the_top_eV": -0.19, "rev-vdW-DF2_prefactor_over_the_top_at_300_°C_per_s": "1.2e+13", "log10_rate_constant_per_s": {"rev-vdW-DF2": [-3.7, -0.7, 1.4], "r²SCAN+rVV10": [-5.0, -1.7, 0.5], "optB88-vdW": [-4.2, -1.1, 1.1], "RPBE": [-5.1, -1.9, 0.4], "range": [1.4, 1.2, 1.0], "range_without_RPBE": [1.3, 1.0, 0.9]}}, "backward": {"rev-vdW-DF2_zero_point_change_to_the_top_eV": -0.08, "rev-vdW-DF2_prefactor_over_the_top_at_300_°C_per_s": "4.6e+13", "log10_rate_constant_per_s": {"rev-vdW-DF2": [-1.2, 1.5, 3.4], "r²SCAN+rVV10": [-3.3, -0.3, 1.9], "optB88-vdW": [-1.3, 1.4, 3.2], "RPBE": [-1.9, 0.9, 2.8], "range": [2.1, 1.8, 1.5], "range_without_RPBE": [2.1, 1.8, 1.5]}}}, "in_rev-vdW-DF2": {"apart": {"cyclo[CH2CH2CH2CH2CH2CH]*": "C to 1 Si", "cyclo[CH2CH2CH2CH2CHCH]*": "C to 1 Si (×2)", "H*": "H to 1 Si"}, "along_the_path": {"before": {"eV_against_the_top_on_the_structures_mesh": -1.68, "parting_C3–H4_Å": 1.1, "bonded": "C to 1 Si"}, "top": {"eV_against_the_top_on_the_structures_mesh": 0.0, "parting_C3–H4_Å": 1.87, "bonded": "C to 1 Si; H to 1 Si"}, "after": {"eV_against_the_top_on_the_structures_mesh": -0.28, "parting_C3–H4_Å": 3.15, "bonded": "H to 1 Si"}}, "at_the_top": {"bonds_to_the_slab_Å": {"C1–Si(s)": [2.1], "H4–Si(s)": [1.6]}, "own_bonds_Å": {"C1–C3": 1.43, "C3–C6": 1.49, "C6–C9": 1.54, "C9–C12": 1.53, "C1–C15": 1.54, "C12–C15": 1.53}, "bader_charge_e": -0.7, "bader_charges_e": {"C1": -0.38, "C3": -0.04, "C6": 0.03, "C9": 0.05, "C12": 0.04, "C15": 0.05}, "work_function_eV": {"clean": 4.58, "with_it": 3.9}, "largest_move_of_a_slab_atom_Å": 0.52, "wavenumbers_cm-1": "558i 48 62 84 114 151 186 273 308 401 445 488 620 724 780 794 840 851 881 907 950 999 1016 1047 1074 1099 1131 1164 1221 1252 1283 1296 1302 1336 1353 1378 1388 1422 1436 1446 1493 2749 2899 2917 2927 2936 2968 2972 2986 2991 3060", "structure_Å": "C1 0.00 0.00 2.14; H2 -0.51 -0.97 2.24; C3 -0.86 1.11 2.35; H4 -1.49 1.50 0.63; H5 -1.93 0.93 2.50; C6 -0.31 2.46 2.67; H7 -1.10 3.13 3.05; H8 0.05 2.92 1.72; C9 0.90 2.37 3.62; H10 1.33 3.37 3.75; H11 0.56 2.02 4.61; C12 1.94 1.42 3.04; H13 2.83 1.36 3.69; H14 2.29 1.82 2.08; C15 1.38 0.01 2.83; H16 2.10 -0.60 2.26; H17 1.25 -0.49 3.80; Si(s) 0.35 -0.08 0.08; Si(s) -2.40 0.79 -0.47"}}, "run_times": ["a search for a fragment's poses with the learned potential PET-MAD (101 atoms): 992 s on 16 vCPUs (AMD EPYC).", "a search for a step's saddles with the learned potential PET-MAD (101 atoms): 1,663 s on 16 vCPUs (AMD EPYC).", "rev-vdW-DF2 search for a saddle and its ends in our DFT code, with the learned potential PET-MAD choosing the steps, 2 runs (101 atoms): 602 to 1,358 s each on 16 vCPUs (AMD EPYC).", "rev-vdW-DF2 relaxation of a slab in our DFT code (84 atoms): 23 s on 16 vCPUs (AMD EPYC).", "rev-vdW-DF2 single point on a slab in our DFT code, with a search for lower electronic states, 3 runs (84 to 101 atoms): 18 to 387 s each on 16 vCPUs (AMD EPYC).", "r²SCAN+rVV10 single point on a slab in our DFT code, with a search for lower electronic states, 2 runs (84 to 101 atoms): 123 to 172 s each on 16 vCPUs (AMD EPYC).", "optB88-vdW single point on a slab in our DFT code, with a search for lower electronic states, 2 runs (84 to 101 atoms): 34 to 69 s each on 16 vCPUs (AMD EPYC).", "RPBE single point on a slab in our DFT code, with a search for lower electronic states, 2 runs (84 to 101 atoms): 23 to 51 s each on 16 vCPUs (AMD EPYC).", "searches for saddles and their ends with a learned potential, and not DFT (101 atoms): 26 s on one shared H100.", "rev-vdW-DF2 force constants of an adsorbate by finite differences in our DFT code, 3 runs (101 atoms): 587 to 773 s each on 16 vCPUs (AMD EPYC)."]}